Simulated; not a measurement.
{"formula": "Hf2Co2Al", "space_group": "Immm", "property": "Bader charges", "method": {"name": "r²SCAN, with Bader's analysis of the density", "program": "our DFT code", "known_error": "In our tests on over 100 crystals, our DFT code's and VASP's mean charges of an element differed by 0.01 e in the median, and by about 0.3 e at most, in perchlorates, where our DFT code's match a calculation with all the electrons."}, "notes": ["A Bader charge is not an oxidation state: in a salt it's usually smaller, and in an alloy it also counts how the atoms share the space.", "Our own script averages the atoms' charges, and gives any maximum of the density on a bond between two like atoms of a non-metal or metalloid to those atoms.", "Electrons between the atoms, as in an electride, count as an atom's unless the density has a maximum there.", "The values leave out spin–orbit coupling.", "The remaining notes are on the crystal's structure and ground state.", "r²SCAN puts the magnetic metals Cr, Fe and Co too low in energy beside many of their compounds, so one that has been made can seem unstable, most of all where that element is among its competing phases."], "caution": "The crystal's structure or ground state is in some doubt; see the notes after the results.", "structure": {"cell": {"a": 4, "b": 5.192, "c": 7.449}, "sites": [["Hf", "4i", 0, 0, 0.2971], ["Co", "4g", 0, 0.2697, 0], ["Al", "2b", 0, 0.5, 0.5]], "relaxed_in": "r²SCAN", "starting_structure": "a calculated one from the Alexandria database"}, "values": {"mean_charges_e": {"Hf": 1.39, "Co": -2.04, "Al": 1.31}, "mean_basin_volumes_Å3": {"Hf": 14.6, "Co": 19.6, "Al": 9.1}}, "ground_state": {"method": "r²SCAN", "program": "our DFT code", "energy_above_hull_meV_per_atom": 83, "magnetic_order": "antiferromagnetic", "kind_of_order_is_decided_in_this_method": false}, "notes_on_the_results": {"notes": ["The remaining notes are on the crystal's structure and ground state.", "The magnetic order is undecided, since the lowest states are too close to rank with confidence. DFT often gives a metal weak moments that the real one lacks, so this one's may not be real."]}, "run_times": {"this_property": ["Our DFT code, r²SCAN single point with Bader charges (5 atoms, 1,152 k-points, spin-polarised): 3.0 min on 4 vCPUs (AMD EPYC)."]}}